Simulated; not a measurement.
{"formula": "LuAgS2", "space_group": "I4_1/amd", "property": "elastic stiffness", "method": {"name": "r²SCAN, from the stresses under small strains with the atoms relaxed, at 0 K", "program": "dft", "known_error": "In our tests of r²SCAN on semiconductors and insulators without moments, the bulk modulus was typically 6% from the measured one (167 crystals), and the shear modulus 4%, mostly too high (57)."}, "notes": ["The remaining notes are on the crystal's structure and ground state.", "r²SCAN puts Cu's and Ag's filled d levels too high, so such a compound's gap is typically 0.6 to 1.1 eV too narrow, and can close."], "caution": "Some of these results are doubtful; see the notes after them.", "values": {"bulk_modulus_GPa": null, "shear_modulus_GPa": null, "young_modulus_GPa": null, "poisson_ratio": null, "elastically_stable": null, "elastic_constants_GPa": null, "density_g_per_cm3": 6.84}, "structure": {"origin_choice": 2, "cell": {"a": 5.347, "c": 11.778}, "sites": [["Ag", "4a", 0, 0.75, 0.125], ["Lu", "4b", 0, 0.25, 0.375], ["S", "8e", 0, 0.25, 0.1479]], "relaxed_in": "r²SCAN", "starting_structure": "a calculated one from the Materials Project"}, "ground_state": {"method": "r²SCAN", "program": "dft", "energy_above_hull_meV_per_atom": 25, "magnetic_order": "none"}, "notes_on_the_results": {"notes": ["A strain of about 1% moves atoms by up to 0.22 Å, too far for the stresses to be taken as linear in it, so there are no reliable elastic constants. The crystal is very soft along that motion, or unstable. Atoms of the site Ag move furthest, one of them roughly along c, under the strain ε₂ = −1%, ε₅ = +1.5% (x along a and y in the plane of a and b).", "A linear fit to the stresses all the same gives, in GPa, C₁₁ = 146, C₁₂ = 75.1, C₁₃ = 45.6, C₃₃ = 58.4, C₄₄ = 17.8, C₆₆ = 27.6 (atoms relaxed under strains of about 1%, x along a and y in the plane of a and b). Hill's mean of those gives a bulk modulus of 66.1 GPa and a shear modulus of 23.4 GPa. These numbers may be far off, and don't count as results.", "The remaining notes are on the crystal's structure and ground state.", "The crystal lies 25 meV per atom above another structure of this formula, one built by analogy in space group Pnma."]}, "run_times": {"this_property": ["r²SCAN relaxation in a fixed cell for the elastic constants, 2 runs (8 atoms, 147 k-points, 8 steps): 33 to 34 s each on 16 vCPUs (Intel Xeon).", "r²SCAN relaxation in a fixed cell for the elastic constants, 2 runs (8 atoms, 147 k-points, 3 steps): 20 to 29 s each on 4 vCPUs (Intel Xeon).", "Together these used 21 vCPU-minutes."]}}